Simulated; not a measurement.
{"formula": "C2H8Co2O8P2", "space_group": "P2_1/c", "property": "electric field gradients and quadrupole couplings", "method": {"name": "r²SCAN+rVV10", "program": "dft", "known_error": "In our tests on 74 crystals, none a known magnet or with a U, 83 quadrupole couplings lay typically 10% from the measured ones, but small ones can be far off, and in four salts with nearly degenerate d orbitals Fe's Mössbauer splittings were mostly 1.6 to 3 times too large."}, "notes": ["The gradients are for atoms at rest. Vzz is the tensor's principal value of largest size. A coupling is the size of eQVzz/h, for the isotope's tabulated quadrupole moment Q (Stone, IAEA, INDC(NDS)-0833, 2021). A site's number counts its element's sites in the structure's order.", "The gradients are those of the magnetic state, whose order, uneven filling of the orbitals or slight distortion can give a site a gradient or an asymmetry that the structure's symmetry forbids. Where it makes a site's atoms differ, the largest is given. An NQR line leaves out the hyperfine field of that order, which would split it.", "Our tests had no ²H. Where water or a CH₃, NH₃ or NH₄ group turns, a measured coupling is an average, and can be far smaller.", "The remaining notes are on the crystal's structure and ground state.", "Without a U, the gap in r²SCAN+rVV10 of a compound with moments on an open d shell can be several times too narrow.", "r²SCAN+rVV10 can choose the wrong magnetic order, or give one to a crystal that really has none."], "structure": {"cell": {"a": 5.633, "b": 4.733, "c": 15.357, "beta": 101.92}, "sites": [["Co", "4e", 0.2417, 0.1046, 0.2337], ["H", "4e", 0.0474, 0.5324, 0.1391], ["H", "4e", 0.233, 0.5532, 0.5054], ["H", "4e", 0.3234, 0.5343, 0.1392], ["H", "4e", 0.3515, 0.2759, 0.9818], ["C", "4e", 0.3734, 0.0475, 0.9762], ["P", "4e", 0.3108, 0.5356, 0.3597], ["O", "4e", 0.0682, 0.1125, 0.8166], ["O", "4e", 0.1829, 0.09, 0.6337], ["O", "4e", 0.3059, 0.6481, 0.8469], ["O", "4e", 0.4943, 0.6138, 0.6829]], "relaxed_in": "r²SCAN+rVV10", "starting_structure": "a measured one from the Crystallography Open Database"}, "values": {"sites": {"Co": {"Vzz_1e21_V_per_m2": 10.7, "asymmetry": 0.37, "Vzz_axis": "at 58° to its shortest bond (to O)", "isotope": "59Co", "quadrupole_coupling_size_MHz": 109, "highest_NQR_line_MHz": 23.0}, "H1": {"Vzz_1e21_V_per_m2": 3.7, "asymmetry": 0.09, "isotope": "2H", "quadrupole_coupling_size_MHz": 0.256, "highest_NQR_line_MHz": 0.197}, "H2": {"Vzz_1e21_V_per_m2": 2.74, "asymmetry": 0.04, "isotope": "2H", "quadrupole_coupling_size_MHz": 0.189, "highest_NQR_line_MHz": 0.144}, "H3": {"Vzz_1e21_V_per_m2": 3.68, "asymmetry": 0.08, "isotope": "2H", "quadrupole_coupling_size_MHz": 0.255, "highest_NQR_line_MHz": 0.196}, "H4": {"Vzz_1e21_V_per_m2": 2.72, "asymmetry": 0.04, "isotope": "2H", "quadrupole_coupling_size_MHz": 0.188, "highest_NQR_line_MHz": 0.143}, "C": {"Vzz_1e21_V_per_m2": 0.89, "asymmetry": 0.34}, "P": {"Vzz_1e21_V_per_m2": -3.17, "asymmetry": 0.69}, "O1": {"Vzz_1e21_V_per_m2": 7.51, "asymmetry": 0.47, "isotope": "17O", "quadrupole_coupling_size_MHz": 4.65, "highest_NQR_line_MHz": 1.34}, "O2": {"Vzz_1e21_V_per_m2": -12.8, "asymmetry": 0.77, "isotope": "17O", "quadrupole_coupling_size_MHz": 7.95, "highest_NQR_line_MHz": 2.19}, "O3": {"Vzz_1e21_V_per_m2": 8.15, "asymmetry": 0.27, "isotope": "17O", "quadrupole_coupling_size_MHz": 5.04, "highest_NQR_line_MHz": 1.49}, "O4": {"Vzz_1e21_V_per_m2": 7.48, "asymmetry": 0.46, "isotope": "17O", "quadrupole_coupling_size_MHz": 4.63, "highest_NQR_line_MHz": 1.34}}}, "ground_state": {"method": "r²SCAN+rVV10", "program": "dft", "energy_above_hull_meV_per_atom": 43, "magnetic_order": "antiferromagnetic"}, "notes_on_the_results": {"notes": ["By Löwdin's projections, Co's d orbitals hold 7.26 electrons, and dxy + dx²−y² − (dxz + dyz)/2 − dz² is +0.38, with z along the axis of Vzz. These counts move charge from anions to cations, so they compare only between sites with like neighbours, and to about 0.03 electron. A positive imbalance makes Vzz more positive, but uneven p orbitals, which aren't counted, often outweigh it."]}, "run_times": {"this_property": ["r²SCAN+rVV10 single point with electric field gradients (44 atoms, 100 k-points, spin-polarised): 1.8 min on 16 vCPUs (AMD EPYC).", "r²SCAN+rVV10 single point (44 atoms, 100 k-points, spin-polarised): 2.6 min on 16 vCPUs (AMD EPYC).", "Together these used 70 vCPU-minutes."]}}